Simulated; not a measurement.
{"formula": "Na2CaHfSe4", "space_group": "P2/m", "property": "spin–orbit splittings at the band edges", "method": {"name": "r²SCAN with spin–orbit coupling", "program": "dft", "known_error": "In our tests on 11 semiconductors with no atom heavier than tellurium, r²SCAN's split-off energies were typically 5% under the measured ones (in Carrier and Wei, arXiv:cond-mat/0403409), while its gaps are usually too narrow, and its spin splittings have had only one test against measurement (Sakano et al., arXiv:1205.3005)."}, "notes": ["The bands, and so the gap, were made self-consistent with spin–orbit coupling, with no atom moved.", "The crystal has an inversion, which with time reversal keeps every level twofold, so no band's spins are split.", "The remaining notes are on the crystal's structure and ground state.", "The gap in r²SCAN is typically 20 to 30% too narrow, by our tests."], "caution": "Some of these results are doubtful; see the notes after them.", "values": {"r²SCAN_gap_without_the_coupling_eV": 1.2, "r²SCAN_gap_with_the_coupling_eV": 1.13, "valence_top_at": "Γ", "conduction_bottom_at": "Γ", "valence_spin_splitting_meV": 0, "valence_spin_splitting_coefficient_α_eV_Å": 0, "conduction_spin_splitting_meV": 0, "conduction_spin_splitting_coefficient_α_eV_Å": 0}, "structure": {"cell": {"a": 7.076, "b": 4.012, "c": 7.245, "beta": 108.17}, "sites": [["Na", "1a", 0, 0, 0], ["Na", "1e", 0.5, 0.5, 0], ["Ca", "1f", 0, 0.5, 0.5], ["Hf", "1g", 0.5, 0, 0.5], ["Se", "2m", 0.2673, 0, 0.7269], ["Se", "2n", 0.2782, 0.5, 0.2782]], "relaxed_in": "r²SCAN", "starting_structure": "a calculated one from the Alexandria database"}, "ground_state": {"method": "r²SCAN", "program": "dft", "energy_above_hull_meV_per_atom": 31, "magnetic_order": "none"}, "notes_on_the_results": {"notes": ["Without the coupling, the valence edge at Γ has three levels within 413 meV. With it, the second pair of levels there lies 241 meV lower than the first, and the third 618 meV lower. The closest fit to one threefold level has a split-off energy of 402 meV. That doesn't count as a value, since levels so far apart may be unrelated, and fit by chance.", "Without the coupling, the conduction edge isn't a threefold level that lies clear of the other bands, so it gets no split-off energy."]}, "run_times": {"this_property": ["r²SCAN+SOC single point with band energies (8 atoms, 54 k-points, with a search for the band edges over many further k-points): 12 s on 16 vCPUs (Intel Xeon)."]}}